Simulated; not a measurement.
{"formula": "KBiGa2I6", "space_group": "R3", "property": "Bader charges", "method": {"name": "r²SCAN+rVV10, with Bader's analysis of the density", "program": "our DFT code", "known_error": "In our tests on over 100 crystals, our DFT code's and VASP's mean charges of an element differed by 0.01 e in the median, and by about 0.3 e at most, in perchlorates, where our DFT code's match a calculation with all the electrons."}, "notes": ["A Bader charge is not an oxidation state: in a salt it's usually smaller, and in an alloy it also counts how the atoms share the space.", "Our own script averages the atoms' charges, and gives any maximum of the density on a bond between two like atoms of a non-metal or metalloid to those atoms.", "The values leave out spin–orbit coupling.", "The remaining notes are on the crystal's structure and ground state.", "Without spin–orbit coupling, the gap in r²SCAN+rVV10 of a compound of Pb, Bi or Po can be far wider than the real one, as it is in PbTe and Bi₂Te₃.", "With spin–orbit coupling a gap in r²SCAN+rVV10 is usually too narrow, so it needn't be nearer the real one than the gap without."], "values": {"mean_charges_e": {"K": 0.84, "Bi": 1.2, "Ga": 0.55, "I": -0.52}, "mean_basin_volumes_Å3": {"K": 23.2, "Bi": 24.8, "Ga": 23.9, "I": 52.0}}, "structure": {"cell": {"a": 7.987, "c": 22.558}, "sites": [["K", "3a", 0, 0, 0], ["Bi", "3a", 0, 0, 0.4944], ["Ga", "3a", 0, 0, 0.3145], ["Ga", "3a", 0, 0, 0.8239], ["I", "9b", -0.0157, 0.3108, 0.5705], ["I", "9b", 0.0073, 0.6278, 0.0761]], "relaxed_in": "r²SCAN+rVV10", "starting_structure": "a calculated one from the Alexandria database"}, "ground_state": {"method": "r²SCAN+rVV10", "program": "our DFT code", "energy_above_hull_meV_per_atom": 119, "magnetic_order": "none"}, "run_times": {"this_property": ["Our DFT code, r²SCAN+rVV10 single point with Bader charges (10 atoms, 100 k-points): 91 s on 4 vCPUs (Intel Xeon)."]}}